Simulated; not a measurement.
{"formula": "Pd5AgBi", "space_group": "P4/mmm", "property": "plasma frequency and Fermi velocity", "method": {"name": "r²SCAN", "program": "The DFT code and BoltzTraP2 26.3.1", "known_error": "In our tests on 28 metals, its plasma frequencies missed the measured ones by 13% in the median and were mostly too high, most of all in the magnets Fe and FeSn, at 1.7 and 2.6 times the measured."}, "notes": ["BoltzTraP2 interpolated the bands from 168 irreducible k-points. The sums over the Fermi surface are at 300 K, without spin–orbit coupling. The plasma frequency is Drude's, unscreened. All electrons are taken to have one mean free path λ, which isn't calculated. Correlations that make electrons heavier are left out."], "values": {"plasma_frequency_eV": 5.2, "rms_fermi_velocity_1e5_m_per_s": 5.73, "resistivity_times_mean_free_path_1e-16_ohm_m2": 11.7, "lowest_plasma_frequency_eV": 4.89, "highest_plasma_frequency_eV": 5.78, "resistivity_times_mean_free_path_along_best_axis_1e-16_ohm_m2": 10.1, "resistivity_times_mean_free_path_along_worst_axis_1e-16_ohm_m2": 12.8}, "structure": {"cell": {"a": 3.979, "c": 7.783}, "sites": [["Pd", "1a", 0, 0, 0], ["Pd", "4i", 0, 0.5, 0.2559], ["Ag", "1c", 0.5, 0.5, 0], ["Bi", "1b", 0, 0, 0.5]], "relaxed_in": "r²SCAN", "starting_structure": "a calculated one from the Alexandria database"}, "ground_state": {"method": "r²SCAN", "program": "dft", "energy_above_hull_meV_per_atom": 62, "magnetic_order": "none"}, "notes_on_the_results": {"notes": ["The plasma frequency is 4.89 eV in the ab plane and 5.78 along c, with a root mean square of 5.20. On their own k-mesh, these sums have 0.56 states per eV and atom at the Fermi level.", "The resistivity times λ is 12.8 × 10⁻¹⁶ Ω m² in the ab plane and 10.1 along c, with a harmonic mean of 11.7."]}, "run_times": {"this_property": ["r²SCAN single point with band energies, 2 runs (7 atoms, 384 k-points): 14 s (bands at 168 k-points) and 16 s (bands at 72 k-points) on 4 vCPUs (AMD EPYC).", "r²SCAN single point with band energies (7 atoms, 384 k-points, bands at 320 k-points): 11 s on 16 vCPUs (AMD EPYC).", "BoltzTraP2, band interpolation and Boltzmann transport, 2 runs (7 atoms, 5 bands): 7 s (168 irreducible k-points) and 8 s (72 irreducible k-points) on 4 vCPUs (AMD EPYC).", "Together these used 5.9 vCPU-minutes."]}}